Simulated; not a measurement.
{"formula": "SnGe2O6", "space_group": "C2/c", "property": "electric field gradients and quadrupole couplings", "method": {"name": "r²SCAN", "program": "dft", "known_error": "In our tests on 74 crystals, 83 quadrupole couplings of various elements lay typically 10% from the measured ones, and within 25% four times in five, though small ones can be far off."}, "notes": ["The gradients are for atoms at rest. Vzz is the tensor's principal value of largest size. A coupling is the size of eQVzz/h, for the isotope's tabulated quadrupole moment Q (Stone, IAEA, INDC(NDS)-0833, 2021). A site's number counts its element's sites in the structure's order.", "Spin–orbit coupling is left out, which can move the gradients at and beside Sn. In our tests it moved some heavy elements' by next to nothing, and Bi's in Bi₂Se₃ by over half.", "The remaining notes are on the crystal's structure and ground state.", "The gap in r²SCAN is typically 20 to 30% too narrow, by our tests."], "structure": {"cell": {"a": 9.997, "b": 9.059, "c": 5.605, "beta": 109.52}, "sites": [["Sn", "4e", 0, 0.1014, 0.25], ["Ge", "8f", 0.1981, 0.4127, 0.2431], ["O", "8f", 0.1124, 0.0701, 0.6366], ["O", "8f", 0.1307, 0.4911, 0.4616], ["O", "8f", 0.1508, 0.2291, 0.2041]], "relaxed_in": "r²SCAN", "starting_structure": "a calculated one from the Alexandria database"}, "values": {"sites": {"Sn": {"Vzz_1e21_V_per_m2": -6.35, "asymmetry": 0.54}, "Ge": {"Vzz_1e21_V_per_m2": 6.39, "asymmetry": 0.47, "isotope": "73Ge", "quadrupole_coupling_size_MHz": 30.3, "highest_NQR_line_MHz": 4.95}, "O1": {"Vzz_1e21_V_per_m2": -10.4, "asymmetry": 0.55, "Vzz_axis": "at 81° to its shortest bond (to Ge)", "isotope": "17O", "quadrupole_coupling_size_MHz": 6.41, "highest_NQR_line_MHz": 1.83}, "O2": {"Vzz_1e21_V_per_m2": 13.1, "asymmetry": 0.51, "Vzz_axis": "at 19° to its shortest bond (to Ge)", "isotope": "17O", "quadrupole_coupling_size_MHz": 8.12, "highest_NQR_line_MHz": 2.33}, "O3": {"Vzz_1e21_V_per_m2": 12.2, "asymmetry": 0.46, "Vzz_axis": "at 20° to its shortest bond (to Ge)", "isotope": "17O", "quadrupole_coupling_size_MHz": 7.57, "highest_NQR_line_MHz": 2.19}}}, "ground_state": {"method": "r²SCAN", "program": "dft", "energy_above_hull_meV_per_atom": 78, "magnetic_order": "none"}, "notes_on_the_results": {"notes": ["By Löwdin's projections, O1's p orbital along the axis of Vzz holds 1.86 electrons, and the two across it 1.60 each on average; O2's p orbital along the axis of Vzz holds 1.48 electrons, and the two across it 1.80 each on average; O3's p orbital along the axis of Vzz holds 1.49 electrons, and the two across it 1.80 each on average. These counts move charge from anions to cations, so they compare only between sites with like neighbours, and to about 0.03 electron. In our tests such counts followed large changes of a gradient, but not always those of about 10%.", "The remaining notes are on the crystal's structure and ground state.", "The crystal's relaxation began in space group P2_1/c with 36 atoms in the primitive cell, and ended within 0.03 Å of the higher symmetry of space group C2/c."]}, "run_times": {"this_property": ["r²SCAN single point with electric field gradients (18 atoms, 168 k-points): 8 s on 16 vCPUs (AMD EPYC).", "r²SCAN single point (18 atoms, 168 k-points): 10 s on 16 vCPUs (AMD EPYC).", "Together these used 4.8 vCPU-minutes."]}}